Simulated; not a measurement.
{"formula": "Ba2ZrOSe3", "space_group": "Immm", "property": "band gap", "method": {"name": "HSE06, without phonons or spin–orbit coupling, but for the values that name the coupling", "program": "dft", "known_error": "In our tests on 150 semiconductors to which it gave 1 to 4 eV, HSE06 missed the measured gap by 0.3 eV on average, and was up to about 1 eV too narrow in ionic ones."}, "notes": ["In our tests on 16 gaps under 4 eV, HSE06 with the coupling was 0.2 eV narrower than measured on average, and it can be 1 eV narrower in an ionic crystal."], "structure": {"cell": {"a": 4.147, "b": 5.289, "c": 16.981}, "sites": [["Ba", "4i", 0, 0, 0.353], ["Zr", "2a", 0, 0, 0], ["O", "2b", 0, 0.5, 0.5], ["Se", "2d", 0.5, 0, 0.5], ["Se", "4i", 0, 0, 0.1624]], "relaxed_in": "r²SCAN+rVV10", "starting_structure": "a calculated one from the Alexandria database"}, "values": {"band_gap_eV": 1.71, "gap_type": "direct", "valence_top_at": "Γ", "conduction_bottom_at": "Γ", "least_direct_gap_eV": 1.71, "band_gap_with_spin_orbit_eV": 1.66}, "ground_state": {"method": "r²SCAN+rVV10", "program": "dft", "energy_above_hull_meV_per_atom": 98, "band_gap_eV": 1.22, "magnetic_order": "none"}, "notes_on_the_results": {"notes": ["The gap with spin–orbit coupling is HSE06's, less the 0.05 eV that the coupling takes from the gap in r²SCAN on this structure."]}, "run_times": {"this_property": ["HSE06 single point with band energies (7 atoms, 100 k-points, bands at 2 k-points): 33 s on 16 vCPUs (AMD EPYC).", "r²SCAN single point, 2 runs (7 atoms): 10 s (64 k-points) and 16 s (240 k-points) on 4 vCPUs (AMD EPYC).", "r²SCAN single point with band energies, 2 runs (7 atoms, 64 k-points): 10 s (bands at 4 k-points) and 16 s (bands at 59 k-points) on 4 vCPUs (AMD EPYC).", "r²SCAN+SOC single point with band energies (7 atoms, 64 k-points, with a search for the band edges over many further k-points): 12 s on 16 vCPUs (AMD EPYC).", "Together these used 15 vCPU-minutes.", "Of these, the runs added for a study of the band edges with spin–orbit coupling (methods run: r²SCAN, r²SCAN+SOC) used 6.7 vCPU-minutes.", "A calculation may also rest on runs that weren't added for it."]}}